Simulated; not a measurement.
{"formula": "La5RuAg4", "space_group": "P4/mmm", "property": "orbital make-up of the electronic states", "method": {"name": "r²SCAN, with Löwdin's projections of the states", "program": "our DFT code", "known_error": "In our tests on 61 crystals, our DFT code and VASP agreed within 0.05 eV on a centre and 1 point on a share nine times in ten, but another choice of orbitals often changes a share by 10 to 60% of itself, and typically moves a centre by 0.1 eV, or by 0.3 for an early metal's d and 0.7 for a metal's p."}, "notes": ["Our DFT code projects the states on free atoms' orbitals, made orthogonal by Löwdin's method, and our own script averages over energy, so counts and shares are approximate.", "A shell's centre is the mean energy of the middle 80% of its filled states, over all its element's atoms, and its marks are the means around their 10% and 90% points. Its count includes its share of the bonds, so a formally empty shell has one too.", "Energies are from the Fermi level, and states are counted down to −12 eV, or −17 for La 5d. A shell may have gaps between its marks, so its centre is a mean and needn't be a level. Weight in a distant band can pull a mark far out, and the centre too.", "Densities of states are of both spins, and are converged to about 5%, except beside narrow peaks and in dips. Those at the Fermi level are averaged over about 0.1 eV, so beside a steep edge they take in its tail.", "The rest of the states lies in shells that aren't named, such as most elements' outer s, or in no orbital, as between the atoms. Most metals' empty p shells aren't projected on, so their neighbours' counts and shares take in part of that weight.", "The d shell of La is wide enough to take in part of the neighbours' states, so its weight in the filled states and at the Fermi level can be too high.", "The f shell of La is empty in the free atom, so its count is mixed in from other states, and its weight in the filled states and at the Fermi level depends much on the projection."], "caution": "The crystal's structure or ground state is in some doubt; see the notes after the results.", "structure": {"cell": {"a": 3.687, "c": 19.564}, "sites": [["La", "1a", 0, 0, 0], ["La", "2g", 0, 0, 0.2046], ["La", "2g", 0, 0, 0.4141], ["Ru", "1d", 0.5, 0.5, 0.5], ["Ag", "2h", 0.5, 0.5, 0.1025], ["Ag", "2h", 0.5, 0.5, 0.3055]], "relaxed_in": "r²SCAN", "starting_structure": "a calculated one from the Alexandria database"}, "values": {"filled_shells": {"La 5d": {"electrons_per_atom": 2.3, "centre_eV": -1.79, "lower_mark_eV": -4.6, "upper_mark_eV": -0.2}, "La 4f": {"electrons_per_atom": 0.2, "centre_eV": -1.49, "lower_mark_eV": -4.7, "upper_mark_eV": -0.1}, "Ru 4d": {"electrons_per_atom": 7.4, "centre_eV": -1.7, "lower_mark_eV": -2.6, "upper_mark_eV": -0.9}, "Ag 4d": {"electrons_per_atom": 9.7, "centre_eV": -5.09, "lower_mark_eV": -5.3, "upper_mark_eV": -4.8}}, "states_at_the_fermi_level_per_eV_per_atom": 0.81, "mean_states_per_eV_per_atom_in_ranges_from_the_fermi_level": {"−1.5 to 0 eV": 0.66, "−0.3 to 0 eV": 0.87, "0 to 0.3 eV": 0.91, "0 to 1.5 eV": 1.17}, "shares_at_the_fermi_level_percent": {"La 5d": 64, "Ru 4d": 7, "La 4f": 7, "Ag 4d": 4, "the rest": 19}, "states_at_the_fermi_level_per_eV_per_atom_of_its_element": {"La 5d": 1.02, "La 4f": 0.11, "Ru 4d": 0.55, "Ag 4d": 0.073}}, "ground_state": {"method": "r²SCAN", "program": "our DFT code", "energy_above_hull_meV_per_atom": 59, "magnetic_order": "ferromagnetic", "kind_of_order_is_decided_in_this_method": false}, "notes_on_the_results": {"notes": ["Within 1.5 eV of the Fermi level the density of states, per eV and atom and averaged over about 0.1 eV, is highest (2.07) at the upper end of that range. Within 1.5 eV of the Fermi level it is lowest (0.45) at −0.85 eV.", "The remaining notes are on the crystal's structure and ground state.", "The magnetic order is undecided, since the lowest states are too close to rank with confidence. DFT often gives a metal weak moments that the real one lacks, so this one's may not be real.", "The ground state leaves out spin–orbit coupling, which is strong on Ru, and can change or remove the moments, and with them the order and any gap."]}, "run_times": {"this_property": ["Our DFT code, r²SCAN single point with density of states, 2 runs (10 atoms, 1,296-point k-mesh for the density of states, spin-polarised): 84 s (675 k-points) and 2.5 min (300 k-points) on 16 vCPUs (AMD EPYC)."]}}